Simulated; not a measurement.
{"formula": "Pd5SnTe", "space_group": "P4/mmm", "property": "Mössbauer parameters", "of": {"nucleus": "119Sn"}, "method": {"name": "r²SCAN", "program": "dft", "known_error": "In our tests its isomer shifts missed 27 measured ones by 0.12 mm/s on average, and its splittings were typically a quarter off, and too large for tin(II)."}, "notes": ["The parameters are for atoms at rest. Velocities are for the γ ray of 23.87 keV. The splitting has the sign of eQVzz, for the excited level's tabulated quadrupole moment Q of −132 mb (Stone, IAEA, INDC(NDS)-0833, 2021).", "The isomer shift is against CaSnO₃ or SnO₂, from the density at the nucleus by a straight line that is fitted to the measured shifts of 27 sites. How well it ranks similar crystals hasn't been tested.", "Spin–orbit coupling is left out, which can move the gradients at and beside Sn and Te. In our tests it moved some heavy elements' by next to nothing, and Bi's in Bi₂Se₃ by over half."], "structure": {"cell": {"a": 4.157, "c": 7.162}, "sites": [["Pd", "1a", 0, 0, 0], ["Pd", "4i", 0, 0.5, 0.2625], ["Sn", "1c", 0.5, 0.5, 0], ["Te", "1b", 0, 0, 0.5]], "relaxed_in": "r²SCAN", "starting_structure": "a calculated one from the Alexandria database"}, "values": {"sites": {"Sn": {"isomer_shift_mm_per_s": 1.5, "quadrupole_splitting_mm_per_s": 0.27, "Vzz_1e21_V_per_m2": -3.2, "asymmetry": 0, "Vzz_axis": "along c"}}}, "ground_state": {"method": "r²SCAN", "program": "dft", "energy_above_hull_meV_per_atom": 38, "magnetic_order": "none"}, "notes_on_the_results": {"notes": ["By Löwdin's projections, Sn's valence shell holds 1.38 s and 2.66 p electrons, of which the p orbital along the axis of Vzz holds 0.92 electrons, and the two across it 0.87 each on average. These counts move charge from anions to cations, so they compare only between sites with like neighbours, and to about 0.03 electron. In our tests an imbalance of under 0.2 electron followed the gradient poorly. In a few test crystals an s electron was worth about +3.6 mm/s of shift, and a p electron −0.4."]}, "run_times": {"this_property": ["r²SCAN single point with electric field gradients (7 atoms, 3,150 k-points): 11 s on 16 vCPUs (AMD EPYC).", "r²SCAN single point with electric field gradients (7 atoms, 1,452 k-points): 20 s on 4 vCPUs (AMD EPYC).", "r²SCAN single point (7 atoms, 720 k-points): 23 s on 4 vCPUs (AMD EPYC).", "Together these used 5.8 vCPU-minutes."]}}